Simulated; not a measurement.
{"subject": "A step of wet etching: the Ta–O bond of TaO(OH)₂–OTaO(OH)₂, attacked in water by OH⁻, with 3 further water molecules", "context": "The cluster is a free molecule that stands for one site of Ta₂O₅, with no lattice to hold it. A metal starts with at most four neighbours here, fewer than it has in many solids, and so may react far more easily than its film. Its levels include its uptake of water, which is taken to be fast, so they aren't like for like with a nonmetal's. It can take up only the case's own few waters, which it shares with any second metal, so it may still have too few. The etchant is met in TMAH, KOH and ammonia baths. Clusters and etchants are crossed systematically, so this needn't be a workable etch, and one step's rate isn't a film's etch rate.", "cluster_smiles": "[O]=[Ta]([OH])([OH])[O:2][Ta:1](=[O])([OH])[OH]", "etchant_smiles": "[OH-:3]", "numbered_atoms": "1 is the centre, 2 leaves it, and 3 or an atom like it attacks. Protons on N, O, S and halogens are free to move, so the names are of the starting forms.", "total_charge": -1, "method": {"search": "A learned potential (OrbMol-v2), with a correction for the solvent that we fitted to DFT, searched at random for the complexes, intermediates and saddles, with protons passing directly or by way of the other molecules. It kept only paths on which the named etchant breaks the named bond, though a water may bind the centre too, and which leave the cluster's other bonds whole. So an attack by another of the molecules, on another bond or on a capping group may be faster. It also left out structures with a further bridge to a metal, which can be much lower. Most of that search ran on a quicker network that we taught to copy the potential, which then refined the lowest. A second search tried more of the waters on each metal, and other ways of sharing them and their protons, at the minima and saddles of the likelier paths, and a third did so again at those that then seemed to decide the barrier. DFT converged those that seemed clearly lower, and ωB97M-V chose among them. B3LYP-D4 binds each of a metal's ligands about 10 kJ/mol more weakly than ωB97M-V. That, and its liking for H₃O⁺, were then allowed for in choosing those forms, the paths and the side wells. All structures are closed shells, so no path by way of radicals, or of the solid's own electrons and holes, was searched.", "structures_and_vibrations": "B3LYP-D4 in PySCF, in a C-PCM continuum of water with SMD's radii (but at least 2 Å for metals), then converged the lowest candidates, followed each saddle downhill to both its ends by relaxations in short steps, and gave the vibrations, by differences of its forces. Its basis is def2-SVP on H to F, and def2-TZVP on heavier atoms without the main groups' f functions, with diffuse functions on N, chalcogens and halogens. Every structure, vibration and energy here is from DFT or beyond. ", "energies": "Final energies are single points by PySCF, in the def2-TZVPD basis with density fitting, in SMD's continuum of water at 25 °C, with SMD18's radii for Br and I and at least 2 Å for each metal. Elements past Kr have def2's scalar-relativistic core potentials, and there is no other relativity, no spin–orbit coupling and no counterpoise correction. The second continuum is C-PCM, with 1.2 times the van der Waals radii (1.32 Å for H, and at least 2.4 Å for metals) and no surface tensions. The values in a vacuum are on the same structures. There most ions with two or more negative charges don't bind their last electrons, which only the basis holds in. CCSD(T) is a composite estimate of its basis limit in a vacuum, with ωB97M-V's solvation energy added: Hartree–Fock in quadruple zeta, MP2's correlation extrapolated from triple and quadruple zeta (both by PySCF), and Psi4's DLPNO-CCSD(T) less its local MP2 in triple zeta, with its normal cut-offs, but for a tight one on pairs and looser ones on triples. The bases are jun-cc-pV(n+d)Z for H, B to F and Al to Cl, cc-pwCVnZ for the d block, and aug-cc-pwCVnZ less its highest diffuse shell for the heavier p block, with core potentials from Cu on. The d block's outer cores and the heavier p block's d shells are correlated, and other cores are frozen. On 14 small reactions of ours, the local approximation was 0.014 eV (0.6% of their mean size) from canonical CCSD(T) on average, and at most 0.04 eV (3%), and bound every complex a little too weakly.", "charges_and_bond_orders": "Charges, Wiberg's bond orders (both in intrinsic atomic orbitals) and frontier levels are ωB97M-V's in SMD. Atoms are numbered by their lines in that point's own structure, and angles are in degrees.", "free_energies": "A free energy adds to each method's energy the zero-point and thermal terms of a rigid rotor and harmonic oscillator, with Grimme's free-rotor entropy for soft modes, at 1 mol/L. Each state is the lowest arrangement that was found for it, with no symmetry number or entropy of conformers, so values are for one bond. Changes of conformer and of hydrogen bonds, the moves of protons away from an intermediate's centre or within the reactants' and products' complexes, and a metal's uptake of water are all taken to be fast.", "barriers_and_rates": "The barrier is the largest rise in free energy along the path, from the separate reactants, their complex, or any intermediate that is reached before that rise's top. B3LYP-D4, with estimated thermal terms, judges which minima off the path are so reached. But where such a minimum seemed deep enough to raise the barrier, and its way in lay within about 30 kJ/mol of that top, ωB97M-V at 25 °C settles it for all methods. Every method's barrier is along the path that is lowest by ωB97M-V, which needn't be its own lowest. Rates are Eyring's, with no tunnelling or recrossing. The continuum is that of pure water at 25 °C at every temperature, which is a rough stand-in for a hot or concentrated bath, and its own entropy is counted in the energy. Bringing molecules together costs a gas's entropy here, so a barrier from the separate reactants probably grows too fast with temperature, by roughly 15 kJ/mol in 100 K, and these rates give no reliable activation energy."}, "known_errors": "These calculations missed their check against measurements, in every method. On 31 measured rates of molecules in water, ωB97M-V's barriers are 13 kJ/mol (17%) off on average, which is over a hundredfold in rate. It orders 49 of 53 clearly different pairs of molecules' rates rightly, but its differences are about as far off as the measured ones are large. Against 19 etch rates of Si, Ge and their compounds, each taken as one site's barrier, it's 27 kJ/mol (30%) off, and orders only 16 of 21 clear pairs rightly, so it doesn't predict selectivities. Its 22 activation energies are 30 kJ/mol (51%) too low on average. No molecule tested an oxidation, fluoride's attack on Si, or any bond of Si or Ge but Si–O, and nothing tested HfO₂, ZrO₂, a low-k film or any III–V compound but AlN. For metals, ωB97M-V's barriers are 15 kJ/mol (29%) too low on average for eight exchanges on dissolved Al and Ga. Against nine etch rates of metals' oxides they are 44 (54%) too low, and order only 8 of 14 clear pairs rightly. Water's own path also runs in such a bath, so a barrier above water's doesn't mean that this etchant slows the step. In our own tests, three new searches in place of the one, with an earlier and less thorough way of following them up, moved 102 barriers by 4 kJ/mol (6%) on average, 13 of them by over 10, and by at most 26. Converging and vibrating the structures again in a triple-zeta basis on every atom moved 21 smaller cases' barriers by 1.2 kJ/mol (1.4%) on average, and by at most 4. The forces leave out the grid's response. Adding it, on a finer grid, moved 34 structures' free energies by 0.3 kJ/mol on average (0.4% of a typical barrier), and by at most 3.", "separate_reactants": {"about": "The zero of every level is the cluster alone at 1 mol/L, and the etchant together with its waters at 1 mol/L, each in the continuum. Its metal has taken up no more water there, so the other levels include any that it then binds.", "cluster": {"centre": "Ta6", "centre's_charge": 2.02, "centre's_neighbours": [{"atoms": "Ta6–O5", "group": "O(Ta), which leaves", "length_ang": 1.925, "bond_order": 0.86, "charge": -0.82, "hydrogen_bonds_accepted": 0}, {"atoms": "Ta6–O7", "group": "O", "length_ang": 1.758, "bond_order": 1.72, "charge": -0.82, "hydrogen_bonds_accepted": 0, "angle_from_the_leaving_atom": 108}, {"atoms": "Ta6–O8", "group": "OH", "length_ang": 1.923, "bond_order": 0.92, "charge": -0.82, "hydrogen_bonds_accepted": 0, "angle_from_the_leaving_atom": 110}, {"atoms": "Ta6–O9", "group": "OH", "length_ang": 1.923, "bond_order": 0.91, "charge": -0.82, "hydrogen_bonds_accepted": 0, "angle_from_the_leaving_atom": 110}], "highest_filled_eV": -11.182, "lowest_empty_eV": 0.544}, "etchant_with_its_waters": {"molecules": "OH⁻ + 3 H₂O", "highest_filled_eV": -9.85}}, "mechanism": "hydrolysis, in which the metal's uptake of water isn't counted as a step of its own", "lowest_path_found": [{"point": "the reactants' complex", "molecules": "Ta₂H₁₁O₁₁⁻", "free_energy_at_25_C_kJ_per_mol": {"ωB97M-V": -142.5, "PBE0-D3(BJ)": -111.9, "r²SCAN-D4": -135.0, "LC-ωPBE-D3(BJ)": -137.7, "ωB97M-V in C-PCM": -197.3}, "energy_without_thermal_terms_by_ωB97M-V_kJ_per_mol": -223.9, "centre": "Ta6", "centre's_charge": 1.97, "centre's_neighbours": [{"atoms": "Ta6–O5", "group": "O(Ta), which leaves", "length_ang": 1.89, "bond_order": 1.04, "charge": -0.82, "hydrogen_bonds_accepted": 0}, {"atoms": "Ta6–O7", "group": "OH₂", "length_ang": 2.279, "bond_order": 0.3, "charge": -0.75, "hydrogen_bonds_accepted": 0, "angle_from_the_leaving_atom": 82}, {"atoms": "Ta6–O8", "group": "OH", "length_ang": 1.943, "bond_order": 0.88, "charge": -0.82, "hydrogen_bonds_accepted": 0, "angle_from_the_leaving_atom": 100}, {"atoms": "Ta6–O9", "group": "OH", "length_ang": 2.046, "bond_order": 0.63, "charge": -0.86, "hydrogen_bonds_accepted": 1, "angle_from_the_leaving_atom": 85}, {"atoms": "Ta6–O10", "group": "OH", "length_ang": 1.99, "bond_order": 0.76, "charge": -0.88, "hydrogen_bonds_accepted": 0, "angle_from_the_leaving_atom": 94}, {"atoms": "Ta6–O12", "group": "OH", "length_ang": 1.97, "bond_order": 0.81, "charge": -0.85, "hydrogen_bonds_accepted": 0, "angle_from_the_leaving_atom": 164}]}, {"point": "saddle 1", "what": "Between the two ends of its descents, Ta6–O5 breaks.", "unstable_mode_per_cm": "88i", "that_mode_mostly_changes": ["O5–Ta6"], "free_energy_at_25_C_kJ_per_mol": {"ωB97M-V": -90.0, "PBE0-D3(BJ)": -62.3, "r²SCAN-D4": -85.1, "LC-ωPBE-D3(BJ)": -84.8, "ωB97M-V in C-PCM": -141.2}, "energy_without_thermal_terms_by_ωB97M-V_kJ_per_mol": -172.8, "centre": "Ta6", "centre's_charge": 1.9, "centre's_neighbours": [{"atoms": "Ta6–O5", "group": "OH(Ta), which leaves", "length_ang": 2.984, "bond_order": 0.05, "charge": -0.83, "hydrogen_bonds_accepted": 0}, {"atoms": "Ta6–O7", "group": "O", "length_ang": 1.779, "bond_order": 1.64, "charge": -0.85, "hydrogen_bonds_accepted": 0, "angle_from_the_leaving_atom": 172}, {"atoms": "Ta6–O8", "group": "OH", "length_ang": 1.958, "bond_order": 0.85, "charge": -0.87, "hydrogen_bonds_accepted": 0, "angle_from_the_leaving_atom": 79}, {"atoms": "Ta6–O9", "group": "OH", "length_ang": 2.034, "bond_order": 0.64, "charge": -0.9, "hydrogen_bonds_accepted": 1, "angle_from_the_leaving_atom": 64}, {"atoms": "Ta6–O10", "group": "OH", "length_ang": 1.999, "bond_order": 0.74, "charge": -0.9, "hydrogen_bonds_accepted": 0, "angle_from_the_leaving_atom": 79}, {"atoms": "Ta6–O11", "group": "OH", "length_ang": 2.056, "bond_order": 0.59, "charge": -0.86, "hydrogen_bonds_accepted": 1, "angle_from_the_leaving_atom": 80}]}, {"point": "the products' complex", "molecules": "TaH₇O₆ + TaH₄O₅⁻", "free_energy_at_25_C_kJ_per_mol": {"ωB97M-V": -95.7, "PBE0-D3(BJ)": -71.4, "r²SCAN-D4": -91.9, "LC-ωPBE-D3(BJ)": -90.6, "ωB97M-V in C-PCM": -143.7}, "energy_without_thermal_terms_by_ωB97M-V_kJ_per_mol": -178.2, "centre": "Ta6", "centre's_charge": 1.97, "centre's_neighbours": [{"atoms": "Ta6–O5", "group": "OH(Ta), which leaves", "length_ang": 6.214, "bond_order": 0, "charge": -0.83, "hydrogen_bonds_accepted": 0}, {"atoms": "Ta6–O7", "group": "OH", "length_ang": 2.029, "bond_order": 0.65, "charge": -0.87, "hydrogen_bonds_accepted": 1}, {"atoms": "Ta6–O8", "group": "OH", "length_ang": 1.996, "bond_order": 0.74, "charge": -0.9, "hydrogen_bonds_accepted": 0}, {"atoms": "Ta6–O9", "group": "O", "length_ang": 1.793, "bond_order": 1.51, "charge": -0.83, "hydrogen_bonds_accepted": 1}, {"atoms": "Ta6–O10", "group": "OH", "length_ang": 1.973, "bond_order": 0.81, "charge": -0.86, "hydrogen_bonds_accepted": 0}, {"atoms": "Ta6–O11", "group": "OH", "length_ang": 1.997, "bond_order": 0.73, "charge": -0.84, "hydrogen_bonds_accepted": 1}]}], "barrier": {"at_25_C_kJ_per_mol": {"ωB97M-V": 52.5, "PBE0-D3(BJ)": 49.6, "r²SCAN-D4": 49.9, "LC-ωPBE-D3(BJ)": 52.8, "ωB97M-V in C-PCM": 56.1}, "range_over_the_methods_kJ_per_mol": 6.5, "that_range_as_percent_of_ωB97M-V's_barrier": 12, "by_ωB97M-V_it_runs": "from the reactants' complex to saddle 1", "its_parts_by_ωB97M-V_kJ_per_mol": {"energy_in_a_vacuum": 40.7, "the_continuum": 10.5, "zero_point_energy": -1.2, "thermal_enthalpy": -3.2, "minus_T_times_entropy": 5.7}, "the_same_rise_by_the_structures'_B3LYP-D4_kJ_per_mol": 51.8}, "rates": [{"celsius": 25, "barrier_by_ωB97M-V_kJ_per_mol": 52.5, "log10_of_the_rate_per_second_with_1_mol_per_L_of_etchant": {"ωB97M-V": 3.6, "PBE0-D3(BJ)": 4.1, "r²SCAN-D4": 4.1, "LC-ωPBE-D3(BJ)": 3.5, "ωB97M-V in C-PCM": 3.0}}, {"celsius": 80, "barrier_by_ωB97M-V_kJ_per_mol": 53.6, "log10_of_the_rate_per_second_with_1_mol_per_L_of_etchant": {"ωB97M-V": 4.9, "PBE0-D3(BJ)": 5.4, "r²SCAN-D4": 5.3, "LC-ωPBE-D3(BJ)": 4.9, "ωB97M-V in C-PCM": 4.4}}], "net_reaction": {"about": "That bond's reaction with the neutral reagent, between separate molecules in the continuum with no explicit water, each at 1 mol/L but for water, which is pure. Against eight measured equilibria, ωB97M-V's net reactions are 28 kJ/mol (109%) too favourable for the four in which HF replaces a borate's OH, and 6 (47%) off on average for the rest.", "smiles": "O + [O]=[Ta]([OH])([OH])[O][Ta](=[O])([OH])[OH] >> [O]=[Ta]([OH])([OH])[OH] + [O]=[Ta]([OH])([OH])[OH]", "free_energy_at_25_C_kJ_per_mol": {"ωB97M-V": 5.1, "PBE0-D3(BJ)": 6.6, "r²SCAN-D4": 5.2, "LC-ωPBE-D3(BJ)": 6.6, "CCSD(T)": 13.6, "ωB97M-V in C-PCM": 5.5}, "energy_without_thermal_terms_by_ωB97M-V_kJ_per_mol": 28.0}, "starts_in_the_search": 10667, "series": ["MO(OH)₂–OMO(OH)₂, in which what changes is the element M", "TaO(OH)₂–OTaO(OH)₂ with each etchant"], "structures_ang": {"the separate cluster": ["O -0.142 1.440 -2.378", "Ta -0.532 1.682 -0.681", "O -2.404 2.093 -0.513", "O 0.510 3.146 0.005", "O -0.118 0.062 0.274", "Ta 0.558 -1.716 0.570", "O 1.246 -2.305 -0.937", "O -0.866 -2.887 1.118", "O 1.922 -1.690 1.924", "H -3.028 2.115 -1.255", "H 1.171 3.635 -0.509", "H -1.169 -3.655 0.610", "H 2.852 -1.922 1.772"], "the reactants' complex": ["O -1.605 -2.377 2.412", "Ta -1.236 -0.571 1.643", "O -3.063 -0.343 0.871", "O -1.481 0.395 3.122", "O -0.502 0.834 0.392", "Ta 0.589 1.488 -1.005", "O 2.047 -0.059 -0.185", "O -0.612 2.798 -1.790", "O -0.086 -0.129 -2.062", "O 1.578 2.748 0.175", "O -1.042 -1.896 -0.393", "O 1.982 1.701 -2.383", "O 0.782 -1.047 1.789", "H -3.255 -0.775 0.026", "H 0.997 -1.943 2.081", "H -1.464 3.022 -1.386", "H 0.385 -0.379 -2.869", "H 1.402 2.746 1.127", "H 1.626 -0.510 0.637", "H -0.420 -2.633 -0.306", "H -0.658 -1.300 -1.109", "H 2.895 0.313 0.101", "H -1.488 -3.171 1.870", "H 2.627 1.088 -2.759"], "saddle 1": ["O -2.971 -0.335 -1.134", "Ta -1.375 0.760 -0.950", "O -2.407 2.295 -0.351", "O 0.340 1.795 -0.999", "O -0.847 0.102 0.813", "Ta 1.848 -0.841 1.678", "O 3.413 -1.266 2.407", "O 2.323 0.565 0.400", "O 1.004 0.634 2.795", "O 0.654 -2.128 2.632", "O 1.583 -2.030 0.021", "O -0.191 -1.038 -1.560", "O -1.445 1.061 -2.913", "H 0.150 -1.053 -2.467", "H 0.638 2.286 -1.777", "H 1.639 1.037 -0.137", "H -3.427 -0.721 -1.894", "H -0.295 -2.129 2.441", "H -1.960 3.099 -0.047", "H -0.443 0.580 1.567", "H 0.626 0.341 3.637", "H 1.305 -2.935 0.224", "H -0.687 1.354 -3.438", "H 0.527 -1.434 -0.949"], "the products' complex": ["O -0.821 -1.229 -1.489", "Ta 1.202 -1.875 -0.662", "O 0.226 -1.661 1.037", "O 0.483 -3.735 -0.563", "O 2.977 -2.432 -0.071", "Ta -1.327 1.969 0.787", "O 0.591 2.319 0.222", "O -2.612 2.532 2.206", "O -2.062 0.719 -0.268", "O -1.815 3.622 -0.174", "O -0.451 0.768 2.121", "O 1.640 0.001 -0.645", "O 1.534 -2.158 -2.588", "H 0.028 -0.773 1.416", "H -0.041 -4.016 0.200", "H -2.652 1.976 2.998", "H -1.299 -0.482 -1.003", "H -1.505 4.500 0.092", "H -0.826 -0.982 -2.426", "H 3.655 -1.763 0.103", "H 0.180 1.104 2.774", "H 0.702 3.011 -0.447", "H 0.902 -2.283 -3.309", "H 1.288 0.867 -0.314"]}, "run_times": ["search by a learned potential (OrbMol-v2) plus a model of solvation (24 atoms): 534 s on 32 vCPUs (AMD EPYC).", "convergence of saddles, with the descents to their ends, by B3LYP-D4 in C-PCM water, in PySCF, 2 runs (24 atoms): 436 to 924 s each on 8 vCPUs (AMD EPYC).", "relaxation of the lowest candidates by B3LYP-D4 in C-PCM water, in PySCF, 5 runs (13 to 24 atoms): 314 to 969 s each on 8 vCPUs (AMD EPYC).", "search by a learned potential (OrbMol-v2) plus a model of solvation, 5 runs (11 to 24 atoms): 147 to 833 s each on 16 vCPUs (AMD EPYC).", "vibrations by B3LYP-D4 in C-PCM water, in PySCF, 4 runs (13 to 24 atoms): 232 to 1,322 s each on 16 vCPUs (AMD EPYC).", "def2-TZVPD single points in PySCF, in four functionals in SMD water, and in ωB97M-V also in C-PCM and a vacuum, 5 runs (24 atoms): 670 to 877 s each on 8 vCPUs (AMD EPYC).", "relaxation of the lowest candidates by B3LYP-D4 in C-PCM water, in PySCF, 3 runs (3 to 11 atoms): 17 to 108 s each on 4 vCPUs (AMD EPYC).", "vibrations by B3LYP-D4 in C-PCM water, in PySCF, 3 runs (3 to 11 atoms): 7 to 147 s each on 4 vCPUs (AMD EPYC).", "search by a learned potential (OrbMol-v2) plus a model of solvation, 2 runs (3 to 8 atoms): 10 to 170 s each on 4 vCPUs (AMD EPYC).", "def2-TZVPD single points in PySCF, in four functionals in SMD water, and in ωB97M-V also in C-PCM and a vacuum, 4 runs (3 to 13 atoms): 18 to 359 s each on 4 vCPUs (AMD EPYC)."]}